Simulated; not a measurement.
{"material": "amorphous LuTaO₄ on GaN", "family": "amorphous insulators on GaN and silicon carbide", "design": {"channel": "GaN", "host": "Lu", "guest": "Ta", "share": 0.5, "nitrogen": 0}, "what": "one periodic stack of amorphous LuTaO₄ and GaN(0001), with two interfaces", "formula": "Ga120Lu17Ta17H18N120O77", "method": "Quenched from the melt with the learned potential PET-MAD, and partly relaxed in r²SCAN with the channel's inner planes held. The barriers use this stack's line-up, HSE06 edges for the channel, and dielectric-dependent PBE0 edges for the vibrating glass. The channel is two mirrored halves, whose backs are capped with hydrogen and face each other across a gap.", "check_against_measurements": {"summary": "Barriers for holes were compared with 18 photoemission values from three groups, mostly of simple oxides on GaN. A change of insulator within one group's values was 0.63 eV off, against 1.03 eV for predicting no change, but among the metal oxides alone it was hardly better than predicting no change. Barriers for electrons failed the same check (1.6 eV off, no better than no change), and oxynitrides, the interface's own dipole and the other properties are unchecked.", "properties": {"barrier for holes": {"bar": "missed, with an error in a change of 0.63 eV, where 0.5 was allowed and predicting no change gives 1.03", "least_change_taken_as_resolved": "0.65 eV"}}, "failed": {"barrier for electrons": "an error in a change of 1.63 eV, against a bar of 0.50 and 1.60 for predicting no change"}}, "known_limit": "Against 12 measured cases on GaN and SiC, ten of this method's conduction edges were within about 0.8 eV, as often high as low. MgO's was about 3 eV too low, and that of an oxide of Al and Ti 1.5 eV too high. So a change in the barrier for electrons between insulators was no better than predicting none.", "caveats": ["By our own rule, a cell is partly crystallised if its cations' strongest Bragg peak is over half a perfect crystal's. Glassy ones have 0.15 to 0.4 of it, and some lie between.", "The hybrid's gaps of these glasses can miss those of real films by about 2 eV either way. Silica's is 9.9 eV against a measured 8.9 (Afanas'ev and Stesmans, 2000), and MgO's barriers on GaN are 2.3 eV for holes and 0.1 for electrons, against a measured 1.2 and 2.8 (Supardan and colleagues, 2019)."], "against_photoemission": "This very pair wasn't compared. In the check's Ta₂O₅ on GaN, the insulator's conduction edge over the channel's valence edge is 0.78 eV above one group's measured value, and the barrier for holes is 0.44 eV above one group's measured value. This design may miss by another amount.", "quench_ps": 13.8, "partly_crystallised": false, "strongest_bragg_peak_of_the_cations": 0.346, "barriers_ev": {"electrons": 1.898, "holes": 0.917}, "r2scan_gap_at_one_k_point_ev": 2.192, "largest_force_left_ev_angstrom": 0.119, "structure_from_learned_potential": {"lattice_angstrom": [[9.567, 5.524, 0.0], [-9.567, 5.524, 0.0], [0.0, 0.0, 44.552]], "sites_fractional": [["Ga", 0.9997, 0.5023, 0.6295], ["Ga", 0.1654, 0.8334, 0.6301], ["Ga", 0.9997, 0.0003, 0.6288], ["Ga", 0.1673, 0.3345, 0.63], ["Ga", 0.334, 0.6659, 0.6297], ["Ga", 0.3336, 0.1681, 0.6295], ["Ga", 0.4991, 0.4985, 0.6291], ["Ga", 0.6656, 0.8351, 0.6312], ["Ga", 0.5022, 0.0004, 0.6308], ["Ga", 0.6659, 0.3324, 0.6286], ["Ga", 0.8343, 0.6665, 0.6297], ["Ga", 0.8306, 0.1636, 0.6297], ["N", 0.168, 0.6679, 0.6157], ["N", 0.3334, 0.9999, 0.6165], ["N", 0.1669, 0.1683, 0.6151], ["N", 0.3331, 0.4989, 0.615], ["N", 0.4993, 0.8328, 0.6156], ["N", 0.4993, 0.3333, 0.6147], ["N", 0.6666, 0.6674, 0.6167], ["N", 0.8325, 0.9986, 0.6152], ["N", 0.6662, 0.1663, 0.615], ["N", 0.8325, 0.4999, 0.615], ["N", 0.0, 0.8335, 0.6152], ["N", 0.9993, 0.3336, 0.6165], ["Ga", 0.1672, 0.667, 0.5717], ["Ga", 0.3336, 0.9999, 0.5721], ["Ga", 0.167, 0.1672, 0.5714], ["Ga", 0.3332, 0.4997, 0.5714], ["Ga", 0.5001, 0.8334, 0.5718], ["Ga", 0.4997, 0.3333, 0.5712], ["Ga", 0.6668, 0.6672, 0.572], ["Ga", 0.833, 0.9996, 0.5715], ["Ga", 0.6664, 0.1663, 0.5714], ["Ga", 0.8332, 0.5, 0.5713], ["Ga", 0.0002, 0.8334, 0.5714], ["Ga", 1.0, 0.3332, 0.5719], ["N", 0.0, 0.5, 0.5571], ["N", 0.1667, 0.8333, 0.5571], ["N", 0.0, 0.0, 0.5571], ["N", 0.1667, 0.3333, 0.5571], ["N", 0.3333, 0.6667, 0.5571], ["N", 0.3333, 0.1667, 0.5571], ["N", 0.5, 0.5, 0.5571], ["N", 0.6667, 0.8333, 0.5571], ["N", 0.5, 0.0, 0.5571], ["N", 0.6667, 0.3333, 0.5571], ["N", 0.8333, 0.6667, 0.5571], ["N", 0.8333, 0.1667, 0.5571], ["Ga", 0.0, 0.5, 0.5132], ["Ga", 0.1667, 0.8333, 0.5132], ["Ga", 0.0, 0.0, 0.5132], ["Ga", 0.1667, 0.3333, 0.5132], ["Ga", 0.3333, 0.6667, 0.5132], ["Ga", 0.3333, 0.1667, 0.5132], ["Ga", 0.5, 0.5, 0.5132], ["Ga", 0.6667, 0.8333, 0.5132], ["Ga", 0.5, 0.0, 0.5132], ["Ga", 0.6667, 0.3333, 0.5132], ["Ga", 0.8333, 0.6667, 0.5132], ["Ga", 0.8333, 0.1667, 0.5132], ["N", 0.1667, 0.6667, 0.4988], ["N", 0.3333, 1.0, 0.4988], ["N", 0.1667, 0.1667, 0.4988], ["N", 0.3333, 0.5, 0.4988], ["N", 0.5, 0.8333, 0.4988], ["N", 0.5, 0.3333, 0.4988], ["N", 0.6667, 0.6667, 0.4988], ["N", 0.8333, 1.0, 0.4988], ["N", 0.6667, 0.1667, 0.4988], ["N", 0.8333, 0.5, 0.4988], ["N", 0.0, 0.8333, 0.4988], ["N", 1.0, 0.3333, 0.4988], ["Ga", 0.1667, 0.6667, 0.4549], ["Ga", 0.3333, 1.0, 0.4549], ["Ga", 0.1667, 0.1667, 0.4549], ["Ga", 0.3333, 0.5, 0.4549], ["Ga", 0.5, 0.8333, 0.4549], ["Ga", 0.5, 0.3333, 0.4549], ["Ga", 0.6667, 0.6667, 0.4549], ["Ga", 0.8333, 1.0, 0.4549], ["Ga", 0.6667, 0.1667, 0.4549], ["Ga", 0.8333, 0.5, 0.4549], ["Ga", 0.0, 0.8333, 0.4549], ["Ga", 1.0, 0.3333, 0.4549], ["N", 0.0, 0.5, 0.4405], ["N", 0.1667, 0.8333, 0.4405], ["N", 0.0, 0.0, 0.4405], ["N", 0.1667, 0.3333, 0.4405], ["N", 0.3333, 0.6667, 0.4405], ["N", 0.3333, 0.1667, 0.4405], ["N", 0.5, 0.5, 0.4405], ["N", 0.6667, 0.8333, 0.4405], ["N", 0.5, 0.0, 0.4405], ["N", 0.6667, 0.3333, 0.4405], ["N", 0.8333, 0.6667, 0.4405], ["N", 0.8333, 0.1667, 0.4405], ["Ga", 0.0, 0.5, 0.3966], ["Ga", 0.1667, 0.8333, 0.3966], ["Ga", 0.0, 0.0, 0.3966], ["Ga", 0.1667, 0.3333, 0.3966], ["Ga", 0.3333, 0.6667, 0.3966], ["Ga", 0.3333, 0.1667, 0.3966], ["Ga", 0.5, 0.5, 0.3966], ["Ga", 0.6667, 0.8333, 0.3966], ["Ga", 0.5, 0.0, 0.3966], ["Ga", 0.6667, 0.3333, 0.3966], ["Ga", 0.8333, 0.6667, 0.3966], ["Ga", 0.8333, 0.1667, 0.3966], ["N", 0.1667, 0.6667, 0.3822], ["N", 0.3333, 1.0, 0.3822], ["N", 0.1667, 0.1667, 0.3822], ["N", 0.3333, 0.5, 0.3822], ["N", 0.5, 0.8333, 0.3822], ["N", 0.5, 0.3333, 0.3822], ["N", 0.6667, 0.6667, 0.3822], ["N", 0.8333, 1.0, 0.3822], ["N", 0.6667, 0.1667, 0.3822], ["N", 0.8333, 0.5, 0.3822], ["N", 0.0, 0.8333, 0.3822], ["N", 1.0, 0.3333, 0.3822], ["H", 0.3333, 1.0, 0.3593], ["H", 0.1667, 0.1667, 0.3593], ["H", 0.3333, 0.5, 0.3593], ["H", 0.5, 0.8333, 0.3593], ["H", 0.6667, 0.6667, 0.3593], ["H", 0.6667, 0.1667, 0.3593], ["H", 0.8333, 0.5, 0.3593], ["H", 0.0, 0.8333, 0.3593], ["H", 1.0, 0.3333, 0.3593], ["Ga", 0.0041, 0.5071, 0.9984], ["Ga", 0.1696, 0.8367, 0.0001], ["Ga", 0.9995, 0.0023, 0.0002], ["Ga", 0.1657, 0.338, 0.0008], ["Ga", 0.3342, 0.6682, 0.0013], ["Ga", 0.3342, 0.1693, 0.0008], ["Ga", 0.5034, 0.5047, 0.0023], ["Ga", 0.6701, 0.8374, 0.9998], ["Ga", 0.4996, 0.0007, 0.0027], ["Ga", 0.6668, 0.3344, 0.0022], ["Ga", 0.8361, 0.673, 0.0003], ["Ga", 0.8345, 0.17, 0.9985], ["N", 0.169, 0.6709, 0.0146], ["N", 0.3333, 0.0026, 0.0154], ["N", 0.1666, 0.1701, 0.0134], ["N", 0.3342, 0.5008, 0.015], ["N", 0.502, 0.8339, 0.0145], ["N", 0.4992, 0.3351, 0.0152], ["N", 0.6709, 0.6726, 0.0153], ["N", 0.8344, 0.0039, 0.0144], ["N", 0.6679, 0.1681, 0.0146], ["N", 0.8367, 0.5049, 0.0136], ["N", 0.0033, 0.8374, 0.014], ["N", 0.9985, 0.3383, 0.014], ["Ga", 0.1666, 0.667, 0.0583], ["Ga", 0.3329, 0.0, 0.0588], ["Ga", 0.1665, 0.167, 0.0581], ["Ga", 0.3333, 0.4998, 0.0587], ["Ga", 0.5007, 0.833, 0.0585], ["Ga", 0.4996, 0.3332, 0.0589], ["Ga", 0.6678, 0.6681, 0.0587], ["Ga", 0.8333, 0.0006, 0.0581], ["Ga", 0.6677, 0.1669, 0.0585], ["Ga", 0.8348, 0.5012, 0.058], ["Ga", 0.0006, 0.834, 0.0582], ["Ga", 0.9992, 0.334, 0.0579], ["N", 0.0, 0.5, 0.0727], ["N", 0.1667, 0.8333, 0.0727], ["N", 0.0, 0.0, 0.0727], ["N", 0.1667, 0.3333, 0.0727], ["N", 0.3333, 0.6667, 0.0727], ["N", 0.3333, 0.1667, 0.0727], ["N", 0.5, 0.5, 0.0727], ["N", 0.6667, 0.8333, 0.0727], ["N", 0.5, 0.0, 0.0727], ["N", 0.6667, 0.3333, 0.0727], ["N", 0.8333, 0.6667, 0.0727], ["N", 0.8333, 0.1667, 0.0727], ["Ga", 0.0, 0.5, 0.1166], ["Ga", 0.1667, 0.8333, 0.1166], ["Ga", 0.0, 0.0, 0.1166], ["Ga", 0.1667, 0.3333, 0.1166], ["Ga", 0.3333, 0.6667, 0.1166], ["Ga", 0.3333, 0.1667, 0.1166], ["Ga", 0.5, 0.5, 0.1166], ["Ga", 0.6667, 0.8333, 0.1166], ["Ga", 0.5, 0.0, 0.1166], ["Ga", 0.6667, 0.3333, 0.1166], ["Ga", 0.8333, 0.6667, 0.1166], ["Ga", 0.8333, 0.1667, 0.1166], ["N", 0.1667, 0.6667, 0.131], ["N", 0.3333, 1.0, 0.131], ["N", 0.1667, 0.1667, 0.131], ["N", 0.3333, 0.5, 0.131], ["N", 0.5, 0.8333, 0.131], ["N", 0.5, 0.3333, 0.131], ["N", 0.6667, 0.6667, 0.131], ["N", 0.8333, 1.0, 0.131], ["N", 0.6667, 0.1667, 0.131], ["N", 0.8333, 0.5, 0.131], ["N", 0.0, 0.8333, 0.131], ["N", 1.0, 0.3333, 0.131], ["Ga", 0.1667, 0.6667, 0.1749], ["Ga", 0.3333, 1.0, 0.1749], ["Ga", 0.1667, 0.1667, 0.1749], ["Ga", 0.3333, 0.5, 0.1749], ["Ga", 0.5, 0.8333, 0.1749], ["Ga", 0.5, 0.3333, 0.1749], ["Ga", 0.6667, 0.6667, 0.1749], ["Ga", 0.8333, 1.0, 0.1749], ["Ga", 0.6667, 0.1667, 0.1749], ["Ga", 0.8333, 0.5, 0.1749], ["Ga", 0.0, 0.8333, 0.1749], ["Ga", 1.0, 0.3333, 0.1749], ["N", 0.0, 0.5, 0.1893], ["N", 0.1667, 0.8333, 0.1893], ["N", 0.0, 0.0, 0.1893], ["N", 0.1667, 0.3333, 0.1893], ["N", 0.3333, 0.6667, 0.1893], ["N", 0.3333, 0.1667, 0.1893], ["N", 0.5, 0.5, 0.1893], ["N", 0.6667, 0.8333, 0.1893], ["N", 0.5, 0.0, 0.1893], ["N", 0.6667, 0.3333, 0.1893], ["N", 0.8333, 0.6667, 0.1893], ["N", 0.8333, 0.1667, 0.1893], ["Ga", 0.0, 0.5, 0.2332], ["Ga", 0.1667, 0.8333, 0.2332], ["Ga", 0.0, 0.0, 0.2332], ["Ga", 0.1667, 0.3333, 0.2332], ["Ga", 0.3333, 0.6667, 0.2332], ["Ga", 0.3333, 0.1667, 0.2332], ["Ga", 0.5, 0.5, 0.2332], ["Ga", 0.6667, 0.8333, 0.2332], ["Ga", 0.5, 0.0, 0.2332], ["Ga", 0.6667, 0.3333, 0.2332], ["Ga", 0.8333, 0.6667, 0.2332], ["Ga", 0.8333, 0.1667, 0.2332], ["N", 0.1667, 0.6667, 0.2476], ["N", 0.3333, 1.0, 0.2476], ["N", 0.1667, 0.1667, 0.2476], ["N", 0.3333, 0.5, 0.2476], ["N", 0.5, 0.8333, 0.2476], ["N", 0.5, 0.3333, 0.2476], ["N", 0.6667, 0.6667, 0.2476], ["N", 0.8333, 1.0, 0.2476], ["N", 0.6667, 0.1667, 0.2476], ["N", 0.8333, 0.5, 0.2476], ["N", 0.0, 0.8333, 0.2476], ["N", 1.0, 0.3333, 0.2476], ["H", 0.3333, 1.0, 0.2704], ["H", 0.1667, 0.1667, 0.2704], ["H", 0.3333, 0.5, 0.2704], ["H", 0.5, 0.8333, 0.2704], ["H", 0.6667, 0.6667, 0.2704], ["H", 0.6667, 0.1667, 0.2704], ["H", 0.8333, 0.5, 0.2704], ["H", 0.0, 0.8333, 0.2704], ["H", 1.0, 0.3333, 0.2704], ["O", 0.2065, 0.6638, 0.9057], ["Ta", 0.3483, 0.0141, 0.9378], ["O", 0.9094, 0.7201, 0.7261], ["O", 0.2403, 0.7714, 0.8368], ["Ta", 0.2161, 0.8687, 0.8027], ["O", 0.1607, 0.9686, 0.8249], ["O", 0.6564, 0.3463, 0.9611], ["O", 0.3412, 0.3379, 0.7165], ["O", 0.9628, 0.2327, 0.7993], ["O", 0.1849, 0.8511, 0.9581], ["O", 0.2445, 0.9189, 0.9008], ["Ta", 0.154, 0.1541, 0.6951], ["O", 0.7171, 0.0934, 0.7849], ["O", 0.9595, 0.5128, 0.7251], ["O", 0.672, 0.8487, 0.6725], ["Ta", 0.8119, 0.2781, 0.8015], ["O", 0.3321, 0.1775, 0.6714], ["O", 0.8785, 0.9017, 0.781], ["O", 0.1976, 0.4933, 0.7258], ["Lu", 0.3539, 0.357, 0.8796], ["O", 0.0229, 0.019, 0.6699], ["O", 0.6008, 0.7833, 0.8094], ["O", 0.176, 0.1749, 0.9033], ["Lu", 0.0163, 0.1813, 0.9285], ["O", 0.1548, 0.8227, 0.6724], ["O", 0.1229, 0.1549, 0.7793], ["Lu", 0.8942, 0.0788, 0.7595], ["Lu", 0.5956, 0.3924, 0.8139], ["O", 0.1806, 0.751, 0.7246], ["O", 0.8252, 0.4757, 0.8113], ["Ta", 0.5262, 0.345, 0.6975], ["O", 0.0592, 0.7165, 0.7854], ["Lu", 0.8348, 0.5432, 0.761], ["Ta", 0.1565, 0.2898, 0.8101], ["O", 0.2929, 0.6808, 0.7802], ["Lu", 0.0453, 0.7106, 0.9216], ["O", 0.1455, 0.3504, 0.9593], ["O", 0.0117, 0.4664, 0.7781], ["O", 0.5397, 0.4155, 0.9075], ["Ta", 0.5604, 0.168, 0.8675], ["O", 0.482, 0.9888, 0.961], ["Ta", 0.6721, 0.0022, 0.7001], ["O", 0.044, 0.5476, 0.957], ["Ta", 0.1754, 0.5099, 0.9336], ["O", 0.0113, 0.3733, 0.9082], ["O", 0.4786, 0.9741, 0.8596], ["Ta", 0.3577, 0.7922, 0.8763], ["O", 0.5287, 0.4963, 0.8469], ["O", 0.5373, 0.5303, 0.9615], ["O", 0.5102, 0.9958, 0.6719], ["Lu", 0.3377, 0.9635, 0.7036], ["O", 0.9931, 0.5127, 0.6711], ["O", 0.1699, 0.3342, 0.6726], ["O", 0.3293, 0.6412, 0.96], ["Ta", 0.001, 0.6708, 0.6963], ["Lu", 0.7222, 0.7228, 0.7057], ["Lu", 0.0489, 0.5619, 0.8248], ["O", 0.5048, 0.1196, 0.9118], ["O", 0.1827, 0.2206, 0.8459], ["Lu", 0.6611, 0.046, 0.9277], ["O", 0.9119, 0.347, 0.8444], ["O", 0.4892, 0.8434, 0.9091], ["O", 0.1956, 0.0503, 0.7222], ["Ta", 0.6657, 0.49, 0.9385], ["O", 0.3354, 0.9764, 0.7726], ["O", 0.4761, 0.186, 0.7224], ["Lu", 0.4996, 0.6703, 0.9304], ["O", 0.8177, 0.1549, 0.671], ["Ta", 0.3546, 0.5201, 0.6985], ["O", 0.7353, 0.322, 0.7671], ["Lu", 0.3139, 0.2143, 0.7581], ["O", 0.9792, 0.9933, 0.9583], ["O", 0.4906, 0.4861, 0.6717], ["O", 0.5025, 0.6387, 0.7208], ["O", 0.9717, 0.8471, 0.9038], ["Lu", 0.5589, 0.1141, 0.7602], ["O", 0.8289, 0.7563, 0.8419], ["O", 0.4031, 0.6728, 0.8597], ["O", 0.674, 0.8385, 0.9576], ["Lu", 0.7234, 0.5888, 0.8719], ["O", 0.8305, 0.1625, 0.9576], ["Lu", 0.3977, 0.608, 0.8124], ["O", 0.1819, 0.467, 0.8263], ["O", 0.6528, 0.4858, 0.7222], ["O", 0.3389, 0.403, 0.7926], ["O", 0.3155, 0.4921, 0.9109], ["O", 0.5132, 0.9528, 0.7258], ["Ta", 0.8424, 0.8549, 0.9307], ["O", 0.6952, 0.3803, 0.8666], ["O", 0.6374, 0.2053, 0.8263], ["O", 0.3317, 0.1482, 0.959], ["Ta", 0.1518, 0.6011, 0.7517], ["O", 0.7562, 0.9189, 0.725], ["O", 0.6444, 0.334, 0.6696], ["Ta", 0.8753, 0.3964, 0.8821], ["O", 0.3389, 0.6366, 0.6705], ["O", 0.8523, 0.6743, 0.6714], ["Lu", 0.1589, 0.0251, 0.8716], ["O", 0.7364, 0.1953, 0.8905], ["O", 0.8355, 0.6839, 0.9578], ["Lu", 0.9618, 0.3262, 0.7005], ["O", 0.6864, 0.5877, 0.7855], ["O", 0.7786, 0.1661, 0.7253], ["O", 0.9844, 0.5893, 0.8704], ["O", 0.4011, 0.1872, 0.8642], ["O", 0.6884, 0.6848, 0.9114], ["O", 0.8277, 0.9952, 0.9106], ["Ta", 0.7531, 0.7627, 0.8049], ["O", 0.0386, 0.191, 0.7211], ["O", 0.4755, 0.241, 0.7841], ["O", 0.8266, 0.5195, 0.9139]]}, "structure_after_r2scan": {"lattice_angstrom": [[9.567, 5.524, 0.0], [-9.567, 5.524, 0.0], [0.0, 0.0, 44.552]], "sites_fractional": [["Ga", 0.9989, 0.5014, 0.6296], ["Ga", 0.165, 0.8328, 0.6303], ["Ga", 0.9997, 0.9999, 0.6284], ["Ga", 0.1669, 0.3336, 0.6301], ["Ga", 0.3338, 0.665, 0.6298], ["Ga", 0.3332, 0.1685, 0.6293], ["Ga", 0.4987, 0.4979, 0.6293], ["Ga", 0.6654, 0.8345, 0.6308], ["Ga", 0.5014, 0.9996, 0.6309], ["Ga", 0.6652, 0.3319, 0.6285], ["Ga", 0.8343, 0.666, 0.6295], ["Ga", 0.83, 0.163, 0.6295], ["N", 0.1677, 0.6672, 0.6158], ["N", 0.333, 0.9997, 0.6166], ["N", 0.1668, 0.1682, 0.6148], ["N", 0.333, 0.4983, 0.615], ["N", 0.4989, 0.8321, 0.6156], ["N", 0.4992, 0.3334, 0.6145], ["N", 0.6664, 0.6667, 0.6165], ["N", 0.8324, 0.9983, 0.615], ["N", 0.6654, 0.1657, 0.615], ["N", 0.8323, 0.4992, 0.615], ["N", 0.0002, 0.8331, 0.6151], ["N", 0.999, 0.3332, 0.6164], ["Ga", 0.1671, 0.667, 0.5719], ["Ga", 0.3336, 0.9999, 0.5722], ["Ga", 0.167, 0.1674, 0.5714], ["Ga", 0.3332, 0.4996, 0.5715], ["Ga", 0.5, 0.8333, 0.5719], ["Ga", 0.4997, 0.3334, 0.5712], ["Ga", 0.6667, 0.667, 0.5721], ["Ga", 0.833, 0.9996, 0.5715], ["Ga", 0.6663, 0.1663, 0.5716], ["Ga", 0.8332, 0.4999, 0.5714], ["Ga", 0.0003, 0.8334, 0.5715], ["Ga", 0.0, 0.3333, 0.5721], ["N", 0.0, 0.5, 0.5571], ["N", 0.1667, 0.8333, 0.5571], ["N", 0.0, 0.0, 0.5571], ["N", 0.1667, 0.3333, 0.5571], ["N", 0.3333, 0.6667, 0.5571], ["N", 0.3333, 0.1667, 0.5571], ["N", 0.5, 0.5, 0.5571], ["N", 0.6667, 0.8333, 0.5571], ["N", 0.5, 0.0, 0.5571], ["N", 0.6667, 0.3333, 0.5571], ["N", 0.8333, 0.6667, 0.5571], ["N", 0.8333, 0.1667, 0.5571], ["Ga", 0.0, 0.5, 0.5132], ["Ga", 0.1667, 0.8333, 0.5132], ["Ga", 0.0, 0.0, 0.5132], ["Ga", 0.1667, 0.3333, 0.5132], ["Ga", 0.3333, 0.6667, 0.5132], ["Ga", 0.3333, 0.1667, 0.5132], ["Ga", 0.5, 0.5, 0.5132], ["Ga", 0.6667, 0.8333, 0.5132], ["Ga", 0.5, 0.0, 0.5132], ["Ga", 0.6667, 0.3333, 0.5132], ["Ga", 0.8333, 0.6667, 0.5132], ["Ga", 0.8333, 0.1667, 0.5132], ["N", 0.1667, 0.6667, 0.4988], ["N", 0.3333, 1.0, 0.4988], ["N", 0.1667, 0.1667, 0.4988], ["N", 0.3333, 0.5, 0.4988], ["N", 0.5, 0.8333, 0.4988], ["N", 0.5, 0.3333, 0.4988], ["N", 0.6667, 0.6667, 0.4988], ["N", 0.8333, 1.0, 0.4988], ["N", 0.6667, 0.1667, 0.4988], ["N", 0.8333, 0.5, 0.4988], ["N", 0.0, 0.8333, 0.4988], ["N", 1.0, 0.3333, 0.4988], ["Ga", 0.1667, 0.6667, 0.4549], ["Ga", 0.3333, 1.0, 0.4549], ["Ga", 0.1667, 0.1667, 0.4549], ["Ga", 0.3333, 0.5, 0.4549], ["Ga", 0.5, 0.8333, 0.4549], ["Ga", 0.5, 0.3333, 0.4549], ["Ga", 0.6667, 0.6667, 0.4549], ["Ga", 0.8333, 1.0, 0.4549], ["Ga", 0.6667, 0.1667, 0.4549], ["Ga", 0.8333, 0.5, 0.4549], ["Ga", 0.0, 0.8333, 0.4549], ["Ga", 1.0, 0.3333, 0.4549], ["N", 0.0, 0.5, 0.4405], ["N", 0.1667, 0.8333, 0.4405], ["N", 0.0, 0.0, 0.4405], ["N", 0.1667, 0.3333, 0.4405], ["N", 0.3333, 0.6667, 0.4405], ["N", 0.3333, 0.1667, 0.4405], ["N", 0.5, 0.5, 0.4405], ["N", 0.6667, 0.8333, 0.4405], ["N", 0.5, 0.0, 0.4405], ["N", 0.6667, 0.3333, 0.4405], ["N", 0.8333, 0.6667, 0.4405], ["N", 0.8333, 0.1667, 0.4405], ["Ga", 0.0, 0.5, 0.3966], ["Ga", 0.1667, 0.8333, 0.3966], ["Ga", 0.0, 0.0, 0.3966], ["Ga", 0.1667, 0.3333, 0.3966], ["Ga", 0.3333, 0.6667, 0.3966], ["Ga", 0.3333, 0.1667, 0.3966], ["Ga", 0.5, 0.5, 0.3966], ["Ga", 0.6667, 0.8333, 0.3966], ["Ga", 0.5, 0.0, 0.3966], ["Ga", 0.6667, 0.3333, 0.3966], ["Ga", 0.8333, 0.6667, 0.3966], ["Ga", 0.8333, 0.1667, 0.3966], ["N", 0.1667, 0.6667, 0.3822], ["N", 0.3333, 1.0, 0.3822], ["N", 0.1667, 0.1667, 0.3822], ["N", 0.3333, 0.5, 0.3822], ["N", 0.5, 0.8333, 0.3822], ["N", 0.5, 0.3333, 0.3822], ["N", 0.6667, 0.6667, 0.3822], ["N", 0.8333, 1.0, 0.3822], ["N", 0.6667, 0.1667, 0.3822], ["N", 0.8333, 0.5, 0.3822], ["N", 0.0, 0.8333, 0.3822], ["N", 1.0, 0.3333, 0.3822], ["H", 0.3333, 1.0, 0.3593], ["H", 0.1667, 0.1667, 0.3593], ["H", 0.3333, 0.5, 0.3593], ["H", 0.5, 0.8333, 0.3593], ["H", 0.6667, 0.6667, 0.3593], ["H", 0.6667, 0.1667, 0.3593], ["H", 0.8333, 0.5, 0.3593], ["H", 0.0, 0.8333, 0.3593], ["H", 1.0, 0.3333, 0.3593], ["Ga", 0.0036, 0.5052, 0.998], ["Ga", 0.1689, 0.8346, 0.9995], ["Ga", 0.9988, 0.0004, 0.9999], ["Ga", 0.1651, 0.3357, 0.0004], ["Ga", 0.3335, 0.6661, 0.0008], ["Ga", 0.3337, 0.1673, 0.0002], ["Ga", 0.5029, 0.503, 0.0021], ["Ga", 0.6695, 0.8357, 0.9993], ["Ga", 0.4986, 0.9986, 0.0023], ["Ga", 0.666, 0.3324, 0.002], ["Ga", 0.8351, 0.6709, 0.0001], ["Ga", 0.834, 0.1682, 0.998], ["N", 0.1686, 0.6692, 0.0144], ["N", 0.3327, 0.0008, 0.0152], ["N", 0.1662, 0.1681, 0.0133], ["N", 0.3336, 0.499, 0.0149], ["N", 0.5014, 0.832, 0.0143], ["N", 0.4984, 0.3331, 0.0151], ["N", 0.6704, 0.6712, 0.0152], ["N", 0.834, 0.0022, 0.0143], ["N", 0.6671, 0.1662, 0.0144], ["N", 0.8363, 0.5032, 0.0135], ["N", 0.0028, 0.8356, 0.0139], ["N", 0.9983, 0.3369, 0.0138], ["Ga", 0.1666, 0.6669, 0.0581], ["Ga", 0.3328, 0.9999, 0.0586], ["Ga", 0.1665, 0.1669, 0.0579], ["Ga", 0.3331, 0.4996, 0.0585], ["Ga", 0.5006, 0.8327, 0.0583], ["Ga", 0.4993, 0.333, 0.0586], ["Ga", 0.6678, 0.6681, 0.0585], ["Ga", 0.8332, 0.0004, 0.0579], ["Ga", 0.6675, 0.1665, 0.0583], ["Ga", 0.8348, 0.5011, 0.0578], ["Ga", 0.0005, 0.8337, 0.058], ["Ga", 0.9991, 0.3339, 0.0576], ["N", 0.0, 0.5, 0.0727], ["N", 0.1667, 0.8333, 0.0727], ["N", 0.0, 0.0, 0.0727], ["N", 0.1667, 0.3333, 0.0727], ["N", 0.3333, 0.6667, 0.0727], ["N", 0.3333, 0.1667, 0.0727], ["N", 0.5, 0.5, 0.0727], ["N", 0.6667, 0.8333, 0.0727], ["N", 0.5, 0.0, 0.0727], ["N", 0.6667, 0.3333, 0.0727], ["N", 0.8333, 0.6667, 0.0727], ["N", 0.8333, 0.1667, 0.0727], ["Ga", 0.0, 0.5, 0.1166], ["Ga", 0.1667, 0.8333, 0.1166], ["Ga", 0.0, 0.0, 0.1166], ["Ga", 0.1667, 0.3333, 0.1166], ["Ga", 0.3333, 0.6667, 0.1166], ["Ga", 0.3333, 0.1667, 0.1166], ["Ga", 0.5, 0.5, 0.1166], ["Ga", 0.6667, 0.8333, 0.1166], ["Ga", 0.5, 0.0, 0.1166], ["Ga", 0.6667, 0.3333, 0.1166], ["Ga", 0.8333, 0.6667, 0.1166], ["Ga", 0.8333, 0.1667, 0.1166], ["N", 0.1667, 0.6667, 0.131], ["N", 0.3333, 1.0, 0.131], ["N", 0.1667, 0.1667, 0.131], ["N", 0.3333, 0.5, 0.131], ["N", 0.5, 0.8333, 0.131], ["N", 0.5, 0.3333, 0.131], ["N", 0.6667, 0.6667, 0.131], ["N", 0.8333, 1.0, 0.131], ["N", 0.6667, 0.1667, 0.131], ["N", 0.8333, 0.5, 0.131], ["N", 0.0, 0.8333, 0.131], ["N", 1.0, 0.3333, 0.131], ["Ga", 0.1667, 0.6667, 0.1749], ["Ga", 0.3333, 1.0, 0.1749], ["Ga", 0.1667, 0.1667, 0.1749], ["Ga", 0.3333, 0.5, 0.1749], ["Ga", 0.5, 0.8333, 0.1749], ["Ga", 0.5, 0.3333, 0.1749], ["Ga", 0.6667, 0.6667, 0.1749], ["Ga", 0.8333, 1.0, 0.1749], ["Ga", 0.6667, 0.1667, 0.1749], ["Ga", 0.8333, 0.5, 0.1749], ["Ga", 0.0, 0.8333, 0.1749], ["Ga", 1.0, 0.3333, 0.1749], ["N", 0.0, 0.5, 0.1893], ["N", 0.1667, 0.8333, 0.1893], ["N", 0.0, 0.0, 0.1893], ["N", 0.1667, 0.3333, 0.1893], ["N", 0.3333, 0.6667, 0.1893], ["N", 0.3333, 0.1667, 0.1893], ["N", 0.5, 0.5, 0.1893], ["N", 0.6667, 0.8333, 0.1893], ["N", 0.5, 0.0, 0.1893], ["N", 0.6667, 0.3333, 0.1893], ["N", 0.8333, 0.6667, 0.1893], ["N", 0.8333, 0.1667, 0.1893], ["Ga", 0.0, 0.5, 0.2332], ["Ga", 0.1667, 0.8333, 0.2332], ["Ga", 0.0, 0.0, 0.2332], ["Ga", 0.1667, 0.3333, 0.2332], ["Ga", 0.3333, 0.6667, 0.2332], ["Ga", 0.3333, 0.1667, 0.2332], ["Ga", 0.5, 0.5, 0.2332], ["Ga", 0.6667, 0.8333, 0.2332], ["Ga", 0.5, 0.0, 0.2332], ["Ga", 0.6667, 0.3333, 0.2332], ["Ga", 0.8333, 0.6667, 0.2332], ["Ga", 0.8333, 0.1667, 0.2332], ["N", 0.1667, 0.6667, 0.2476], ["N", 0.3333, 1.0, 0.2476], ["N", 0.1667, 0.1667, 0.2476], ["N", 0.3333, 0.5, 0.2476], ["N", 0.5, 0.8333, 0.2476], ["N", 0.5, 0.3333, 0.2476], ["N", 0.6667, 0.6667, 0.2476], ["N", 0.8333, 1.0, 0.2476], ["N", 0.6667, 0.1667, 0.2476], ["N", 0.8333, 0.5, 0.2476], ["N", 0.0, 0.8333, 0.2476], ["N", 1.0, 0.3333, 0.2476], ["H", 0.3333, 1.0, 0.2704], ["H", 0.1667, 0.1667, 0.2704], ["H", 0.3333, 0.5, 0.2704], ["H", 0.5, 0.8333, 0.2704], ["H", 0.6667, 0.6667, 0.2704], ["H", 0.6667, 0.1667, 0.2704], ["H", 0.8333, 0.5, 0.2704], ["H", 0.0, 0.8333, 0.2704], ["H", 1.0, 0.3333, 0.2704], ["O", 0.2058, 0.656, 0.9055], ["Ta", 0.3462, 0.0085, 0.9375], ["O", 0.9058, 0.7154, 0.7258], ["O", 0.2396, 0.7613, 0.8368], ["Ta", 0.2176, 0.8565, 0.8014], ["O", 0.1604, 0.955, 0.8238], ["O", 0.6541, 0.342, 0.9611], ["O", 0.3396, 0.3358, 0.7162], ["O", 0.9568, 0.2179, 0.8013], ["O", 0.1826, 0.8451, 0.9577], ["O", 0.2426, 0.91, 0.9004], ["Ta", 0.1536, 0.1525, 0.695], ["O", 0.7181, 0.0905, 0.7834], ["O", 0.957, 0.5089, 0.7259], ["O", 0.6707, 0.8464, 0.672], ["Ta", 0.8126, 0.2735, 0.8012], ["O", 0.332, 0.1824, 0.6709], ["O", 0.8706, 0.8896, 0.7806], ["O", 0.1957, 0.4898, 0.7258], ["Lu", 0.3515, 0.3493, 0.8793], ["O", 0.0246, 0.0194, 0.6692], ["O", 0.5928, 0.7762, 0.8088], ["O", 0.1726, 0.1665, 0.9023], ["Lu", 0.0154, 0.1748, 0.9278], ["O", 0.1537, 0.8202, 0.6724], ["O", 0.1165, 0.146, 0.7786], ["Lu", 0.8919, 0.0706, 0.7595], ["Lu", 0.5947, 0.3831, 0.814], ["O", 0.1774, 0.7427, 0.7242], ["O", 0.826, 0.4717, 0.811], ["Ta", 0.5232, 0.3413, 0.6974], ["O", 0.0584, 0.7044, 0.7842], ["Lu", 0.8274, 0.5389, 0.7606], ["Ta", 0.1512, 0.2797, 0.81], ["O", 0.2869, 0.6746, 0.781], ["Lu", 0.0436, 0.7031, 0.9208], ["O", 0.144, 0.3423, 0.9591], ["O", 0.01, 0.4498, 0.7787], ["O", 0.5376, 0.41, 0.9074], ["Ta", 0.5594, 0.1599, 0.8672], ["O", 0.4796, 0.983, 0.9608], ["Ta", 0.6709, 0.9996, 0.6999], ["O", 0.0417, 0.5415, 0.9567], ["Ta", 0.1734, 0.5029, 0.9334], ["O", 0.0105, 0.366, 0.9082], ["O", 0.4776, 0.9665, 0.859], ["Ta", 0.3565, 0.7849, 0.876], ["O", 0.5233, 0.4873, 0.8463], ["O", 0.5353, 0.5258, 0.9614], ["O", 0.5083, 0.993, 0.6718], ["Lu", 0.3352, 0.9558, 0.7047], ["O", 0.991, 0.5103, 0.6711], ["O", 0.1689, 0.3329, 0.6724], ["O", 0.3281, 0.6364, 0.9598], ["Ta", 0.0003, 0.6675, 0.6963], ["Lu", 0.7195, 0.7188, 0.7051], ["Lu", 0.048, 0.5539, 0.8253], ["O", 0.5028, 0.1121, 0.9117], ["O", 0.1852, 0.2103, 0.8448], ["Lu", 0.6584, 0.0378, 0.9275], ["O", 0.9094, 0.341, 0.8448], ["O", 0.4888, 0.8369, 0.9088], ["O", 0.1954, 0.0476, 0.7216], ["Ta", 0.6638, 0.4853, 0.9383], ["O", 0.3334, 0.9663, 0.7711], ["O", 0.4744, 0.1819, 0.722], ["Lu", 0.4977, 0.6644, 0.93], ["O", 0.8169, 0.1527, 0.6705], ["Ta", 0.3524, 0.5183, 0.6987], ["O", 0.732, 0.3189, 0.7673], ["Lu", 0.3109, 0.2123, 0.7581], ["O", 0.9784, 0.9894, 0.9582], ["O", 0.4909, 0.4864, 0.6717], ["O", 0.5016, 0.6373, 0.7206], ["O", 0.9706, 0.8417, 0.9038], ["Lu", 0.5581, 0.1111, 0.76], ["O", 0.8218, 0.7511, 0.8423], ["O", 0.4032, 0.6659, 0.8597], ["O", 0.6714, 0.8346, 0.9573], ["Lu", 0.7189, 0.582, 0.8716], ["O", 0.8285, 0.1573, 0.9574], ["Lu", 0.3928, 0.5977, 0.8122], ["O", 0.1794, 0.4568, 0.827], ["O", 0.6502, 0.4826, 0.7221], ["O", 0.3297, 0.3954, 0.7905], ["O", 0.3137, 0.4842, 0.911], ["O", 0.5127, 0.9479, 0.7258], ["Ta", 0.8418, 0.8497, 0.9305], ["O", 0.6934, 0.3736, 0.8664], ["O", 0.6372, 0.1981, 0.826], ["O", 0.3295, 0.1429, 0.9587], ["Ta", 0.1446, 0.5922, 0.7524], ["O", 0.7569, 0.9166, 0.7243], ["O", 0.6411, 0.3315, 0.6692], ["Ta", 0.8719, 0.389, 0.8823], ["O", 0.3368, 0.6342, 0.6704], ["O", 0.8526, 0.6723, 0.6709], ["Lu", 0.159, 0.0165, 0.8702], ["O", 0.7337, 0.1873, 0.8903], ["O", 0.8329, 0.68, 0.9577], ["Lu", 0.9604, 0.322, 0.7008], ["O", 0.6795, 0.5796, 0.7861], ["O", 0.7763, 0.1638, 0.7247], ["O", 0.9835, 0.5826, 0.8708], ["O", 0.3998, 0.1791, 0.864], ["O", 0.6867, 0.6787, 0.9113], ["O", 0.8263, 0.9895, 0.9102], ["Ta", 0.745, 0.7547, 0.8051], ["O", 0.0362, 0.1871, 0.7209], ["O", 0.4708, 0.2335, 0.7843], ["O", 0.8239, 0.5135, 0.9138]]}, "definitions": "The barrier for holes is the channel's valence edge less the insulator's, and that for electrons is the insulator's conduction edge less the channel's. By our own rule, the glass's valence edge passes over one filled level for every 20 anions, which in oxides usually puts it 0.2 to 0.7 eV under the highest, and with nitrogen can put it further. Its conduction edge passes over up to as many empty levels that are spread over fewer than ten atoms.", "run_times": ["r²SCAN and HSE06 on the channel's crystal (4 atoms): 11 s on 16 vCPUs (Intel Xeon).", "melt, quench and vibrations of the glass with PET-MAD, 6 runs (96 atoms): 1,146 to 2,656 s each on 4 vCPUs (AMD EPYC, Intel Xeon).", "r²SCAN relaxation of the glass in the DFT code, 6 runs (96 atoms): 163 to 670 s each on 16 vCPUs (AMD EPYC, Intel Xeon).", "levels of the glass in the DFT code, once with HSE06 and twice with dielectric-dependent PBE0, 6 runs (96 atoms): 315 to 1,113 s each on 16 vCPUs (AMD EPYC, Intel Xeon).", "melt and quench of the insulator on the channel with PET-MAD, 10 runs (279 atoms): 763 to 3,593 s each on 16 vCPUs (AMD EPYC, Intel Xeon).", "r²SCAN relaxation of the stack in the DFT code, 10 runs (369 atoms): 353 to 608 s each on 16 vCPUs (AMD EPYC, Intel Xeon)."]}